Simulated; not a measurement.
{"material": "amorphous SiO₂/largely crystalline HfO₂ with an oxide layer of 50% In and 50% Na", "family": "dipole layers between amorphous silica and largely crystalline hafnia", "design": {"dopant": "Na", "codopant": "In", "share": 50}, "added_cations_1e14_per_cm2": {"In": 3.63, "Na": 3.63}, "method": "Learned potentials made this structure. NEP89 quenched the two films, and PET-MAD relaxed them, and then, with every mass set to 25 u, melted the middle of the stack at 5000 K, held it at 3200 K for 4.5 ps, cooled it to 1400 K in 9 ps and then to 100 K, and relaxed it. r²SCAN at 500 eV (PAW, Γ point, dipole correction) then relaxed it for up to 12 steps, towards 0.12 eV/Å. Atoms tagged 0 stayed where the potentials put them, and those tagged 2 moved as one body. The undoped stacks' and crystalline oxides' values were calculated beforehand in the DFT code, with the same PAW files. A threshold shift is the vacuum step of a blank, which is the same stack with a layer of HfO₂, less this stack's.", "check_against_measurements": "This method missed its check: for six elements, differences between mean shifts were 0.32 V off, where 0.25 was allowed and predicting no change gives 0.44. That supports a large change's direction, and not its size. The other quantities are unchecked. No measured shift was compared for In. No measured shift was compared for Na.", "limits": "There is no silicon channel, gate metal or fixed charge, and the layer was put at the interface by hand. The potentials have no explicit long-range electrostatics. PET-MAD's energies favour large dipoles more than r²SCAN's do, so it probably exaggerates differences between layers. The slab's free faces can set its gap. The melt's height is fixed by an assumed volume for each oxide, which the added thickness mostly repeats.", "note": "This is one small glass. Its step scatters from glass to glass by 0.6 to 1.2 V, depending on the layer, so only the mean of many is a prediction. A state's shares are as the DFT code divides it among the atoms, and another division would give other shares.", "zero_of_the_shifts": "The blank only adds HfO₂ to HfO₂, which should shift nothing, yet its vacuum step lies 0.26 ± 0.05 V from that of the stack with no layer, for an unknown cause. So the zero of these shifts is unsure by about that much, and those from the blank were mostly more negative than the measured ones.", "threshold_shift_of_all_cells_V": {"mean": -0.918, "standard_error": 0.085, "cells": 128, "mean_from_the_stack_with_no_layer": -0.653}, "r2SCAN": {"vacuum_step_hafnia_less_silica_eV": -1.426, "slab_gap_eV": 3.214, "highest_filled_state_shares": {"O": 0.94, "Si": 0.05, "Hf": 0.0, "In": 0.0, "Na": 0.01}, "lowest_empty_state_shares": {"O": 0.52, "Si": 0.02, "Hf": 0.03, "In": 0.41, "Na": 0.02}, "threshold_shift_V": -0.573, "largest_force_left_eV_per_angstrom": 0.104, "dopants": {"In": {"effective_coordination_number": 4.14, "oxygen_bond_angstrom": 2.07, "share_of_its_oxygens_on_Si": 0.46, "share_of_its_oxygens_on_Hf": 0.46}, "Na": {"effective_coordination_number": 3.54, "oxygen_bond_angstrom": 2.341, "share_of_its_oxygens_on_Si": 0.67, "share_of_its_oxygens_on_Hf": 0.4}}, "Si_O_Si_bridges": 44, "oxygens_on_one_Si": 8, "O_O_bonds": 0}, "HSE06_on_that_structure": {"vacuum_step_hafnia_less_silica_eV": -1.573, "slab_gap_eV": 4.376}, "structure_from_the_learned_potentials": {"cell_angstrom": [10.5, 10.5, 28.0], "elements": "O O O O Si O O Si O O O Si O O Si O O Si O O O O O O O O O O Si O Si O Si O O Si O Si O O O O Si O Si O O Si O O Si Si Si O O Si O O O O O Si Si O Si Si O Si Si Si O O O O O O O O O O O Hf Hf O Hf Hf O O O O O O O O O O O O O Hf O Hf O Hf O O O Hf O O O O Hf O O O O O Hf O Hf O Hf Hf Hf Hf Hf Hf Hf Hf O O O Hf Hf O O Hf O O O Hf O Hf O O In O In Na In O In O Na O Na O O Na", "tags": "1011110101001111001100110100100110001000100101010101011100000001010010011121111122212121112221212222221212111222111122121121111121221222222211121111111111111111", "positions_angstrom": [[1.1, 1.746, 9.792], [8.316, 8.392, 5.238], [5.337, 3.647, 11.155], [10.418, 10.127, 15.424], [1.184, 10.192, 14.404], [8.309, 4.657, 11.88], [6.318, 6.711, 5.06], [4.612, 2.246, 11.515], [1.421, 1.264, 5.314], [6.497, 0.385, 9.994], [6.534, 1.057, 5.739], [5.37, 5.598, 5.751], [4.092, 9.496, 9.978], [4.097, 5.29, 9.589], [8.575, 8.785, 11.308], [0.94, 0.948, 13.44], [9.181, 1.003, 5.38], [1.27, 0.757, 8.611], [7.859, 10.047, 12.062], [8.334, 1.991, 11.355], [0.269, 9.429, 5.514], [5.67, 9.144, 5.546], [8.035, 7.391, 11.934], [3.128, 7.51, 8.651], [2.613, 5.385, 7.355], [6.491, 5.897, 10.423], [7.86, 4.992, 7.916], [8.038, 2.604, 7.096], [5.095, 5.229, 10.922], [3.978, 0.631, 5.515], [2.709, 4.539, 5.97], [9.066, 6.18, 9.857], [2.688, 8.691, 9.686], [3.137, 3.019, 6.268], [5.168, 0.045, 7.812], [8.206, 8.943, 8.139], [1.51, 9.682, 9.167], [0.126, 0.5, 5.897], [1.202, 4.577, 5.378], [2.591, 0.856, 7.684], [3.428, 2.36, 12.562], [9.595, 8.329, 7.56], [6.825, 8.054, 5.821], [4.612, 5.904, 12.285], [2.78, 1.459, 6.183], [4.255, 1.568, 10.062], [8.992, 4.563, 5.576], [7.964, 6.022, 11.062], [10.44, 6.802, 5.586], [5.85, 1.385, 12.26], [10.389, 5.257, 6.059], [0.921, 8.004, 12.179], [3.793, 6.082, 8.195], [10.168, 8.908, 11.565], [9.493, 3.675, 9.719], [7.14, 0.87, 11.405], [3.939, 5.173, 5.083], [8.042, 10.459, 7.573], [7.034, 8.044, 7.45], [0.086, 0.824, 7.51], [4.993, 6.322, 7.152], [9.786, 8.22, 5.945], [7.77, 4.099, 6.566], [8.245, 8.887, 9.736], [9.235, 4.966, 8.785], [4.964, 0.243, 9.409], [6.305, 4.276, 5.908], [5.329, 0.082, 6.189], [9.207, 3.396, 11.323], [7.97, 1.132, 6.461], [10.423, 5.112, 7.693], [2.107, 8.011, 11.059], [5.251, 3.739, 15.33], [4.08, 3.527, 19.326], [5.828, 7.052, 22.886], [1.674, 6.848, 18.729], [6.874, 3.614, 18.928], [9.372, 3.482, 19.253], [6.759, 0.074, 19.034], [6.442, 8.75, 17.366], [8.591, 1.8, 21.124], [1.871, 8.797, 22.512], [4.457, 0.048, 21.413], [9.059, 8.768, 17.314], [9.705, 3.55, 21.413], [8.042, 5.295, 18.798], [5.869, 5.295, 20.93], [1.663, 3.83, 18.404], [0.77, 7.03, 15.855], [6.87, 6.977, 19.072], [8.27, 7.046, 22.938], [3.018, 0.048, 22.937], [3.342, 5.299, 21.125], [2.599, 10.332, 15.181], [0.578, 7.05, 22.884], [4.0, 1.872, 17.32], [5.828, 3.548, 22.888], [0.621, 8.796, 20.927], [3.019, 3.548, 22.94], [1.87, 5.298, 22.512], [8.27, 0.047, 22.937], [7.123, 8.797, 22.514], [3.689, 0.067, 19.234], [1.871, 1.796, 22.513], [3.905, 8.708, 17.366], [0.619, 5.299, 20.926], [1.101, 9.174, 18.003], [2.753, 8.662, 18.961], [4.059, 5.301, 17.401], [3.342, 1.799, 21.124], [8.593, 8.797, 21.123], [8.59, 5.299, 21.122], [0.022, 7.292, 17.606], [1.146, 1.512, 17.722], [4.159, 7.063, 19.319], [0.334, 3.723, 15.37], [8.27, 3.55, 22.94], [5.869, 1.79, 20.93], [5.422, 6.97, 17.547], [0.618, 1.789, 20.928], [5.435, 3.607, 17.297], [9.292, 0.063, 19.263], [7.122, 1.796, 22.514], [7.809, 8.789, 18.944], [5.329, 0.13, 17.489], [2.898, 5.276, 18.98], [2.769, 1.958, 18.824], [10.466, 3.404, 17.344], [4.456, 3.549, 21.417], [7.86, 1.84, 18.858], [3.019, 7.048, 22.938], [5.87, 8.796, 20.93], [0.445, 6.543, 12.618], [9.707, 0.049, 21.411], [7.122, 5.298, 22.515], [3.342, 8.798, 21.123], [0.578, 3.55, 22.882], [4.457, 7.05, 21.414], [5.829, 0.049, 22.886], [0.578, 0.048, 22.884], [5.445, 10.3, 15.523], [10.273, 0.066, 17.381], [9.599, 5.333, 17.432], [9.707, 7.049, 21.411], [9.123, 1.828, 17.225], [6.666, 5.376, 17.175], [4.442, 5.268, 14.244], [1.416, 8.841, 13.485], [0.735, 5.634, 14.451], [0.098, 0.748, 11.436], [3.953, 8.865, 15.218], [9.332, 7.098, 19.339], [1.572, 2.853, 13.541], [2.483, 4.652, 13.991], [7.661, 9.374, 15.381], [6.5, 1.797, 17.249], [4.766, 1.662, 14.484], [4.848, 7.046, 15.345], [0.102, 3.315, 12.082], [1.621, 3.805, 10.084]]}, "structure_after_r2SCAN": {"cell_angstrom": [10.5, 10.5, 28.0], "elements": "O O O O Si O O Si O O O Si O O Si O O Si O O O O O O O O O O Si O Si O Si O O Si O Si O O O O Si O Si O O Si O O Si Si Si O O Si O O O O O Si Si O Si Si O Si Si Si O O O O O O O O O O O Hf Hf O Hf Hf O O O O O O O O O O O O O Hf O Hf O Hf O O O Hf O O O O Hf O O O O O Hf O Hf O Hf Hf Hf Hf Hf Hf Hf Hf O O O Hf Hf O O Hf O O O Hf O Hf O O In O In Na In O In O Na O Na O O Na", "tags": "1011110101001111001100110100100110001000100101010101011100000001010010011121111122212121112221212222221212111222111122121121111121221222222211121111111111111111", "positions_angstrom": [[1.1, 1.761, 9.781], [8.316, 8.392, 5.238], [5.323, 3.663, 11.166], [10.382, 9.948, 15.108], [1.193, 10.046, 14.163], [8.253, 4.629, 11.858], [6.318, 6.711, 5.06], [4.625, 2.239, 11.463], [1.421, 1.264, 5.314], [6.49, 0.313, 9.994], [6.534, 1.057, 5.739], [5.37, 5.598, 5.751], [4.054, 9.515, 9.977], [4.083, 5.275, 9.565], [8.559, 8.748, 11.3], [0.954, 0.774, 13.165], [9.181, 1.003, 5.38], [1.27, 0.757, 8.611], [7.86, 10.02, 12.064], [8.313, 1.954, 11.304], [0.269, 9.429, 5.514], [5.67, 9.144, 5.546], [7.999, 7.367, 11.934], [3.168, 7.543, 8.576], [2.613, 5.385, 7.355], [6.479, 5.894, 10.385], [7.86, 4.992, 7.916], [8.038, 2.604, 7.096], [5.079, 5.237, 10.882], [3.978, 0.631, 5.515], [2.709, 4.539, 5.97], [9.06, 6.175, 9.858], [2.68, 8.685, 9.619], [3.137, 3.019, 6.268], [5.168, 0.045, 7.812], [8.206, 8.943, 8.139], [1.491, 9.683, 9.146], [0.126, 0.5, 5.897], [1.202, 4.577, 5.378], [2.591, 0.856, 7.684], [3.407, 2.264, 12.464], [9.595, 8.329, 7.56], [6.825, 8.054, 5.821], [4.55, 5.947, 12.198], [2.78, 1.459, 6.183], [4.306, 1.597, 9.992], [8.992, 4.563, 5.576], [7.942, 6.004, 11.043], [10.44, 6.802, 5.586], [5.845, 1.371, 12.22], [10.389, 5.257, 6.059], [0.905, 7.885, 12.028], [3.793, 6.082, 8.195], [10.153, 8.862, 11.533], [9.462, 3.663, 9.706], [7.129, 0.832, 11.389], [3.939, 5.173, 5.083], [8.042, 10.459, 7.573], [7.034, 8.044, 7.45], [0.086, 0.824, 7.51], [4.993, 6.322, 7.152], [9.786, 8.22, 5.945], [7.77, 4.099, 6.566], [8.236, 8.87, 9.734], [9.235, 4.966, 8.785], [4.96, 0.232, 9.396], [6.305, 4.276, 5.908], [5.329, 0.082, 6.189], [9.159, 3.376, 11.3], [7.97, 1.132, 6.461], [10.423, 5.112, 7.693], [2.077, 7.907, 10.911], [5.213, 3.556, 15.042], [4.053, 3.353, 18.97], [5.77, 6.874, 22.539], [1.635, 6.666, 18.369], [6.84, 3.435, 18.613], [9.33, 3.303, 18.925], [6.71, -0.108, 18.717], [6.389, 8.578, 17.06], [8.533, 1.622, 20.776], [1.813, 8.619, 22.165], [4.399, -0.13, 21.066], [9.005, 8.589, 16.97], [9.646, 3.372, 21.066], [7.995, 5.125, 18.459], [5.811, 5.117, 20.583], [1.634, 3.641, 18.08], [0.693, 6.843, 15.519], [6.824, 6.8, 18.752], [8.212, 6.868, 22.591], [2.96, -0.13, 22.589], [3.284, 5.12, 20.777], [2.585, 10.256, 14.96], [0.519, 6.872, 22.537], [3.939, 1.698, 16.951], [5.77, 3.37, 22.54], [0.562, 8.618, 20.58], [2.96, 3.37, 22.593], [1.812, 5.12, 22.165], [8.211, -0.131, 22.589], [7.065, 8.619, 22.166], [3.665, -0.109, 18.885], [1.813, 1.618, 22.165], [3.837, 8.528, 17.035], [0.561, 5.12, 20.579], [1.046, 8.996, 17.675], [2.695, 8.482, 18.62], [4.001, 5.128, 17.044], [3.283, 1.621, 20.776], [8.535, 8.619, 20.776], [8.532, 5.121, 20.775], [-0.026, 7.116, 17.27], [1.09, 1.327, 17.41], [4.109, 6.883, 18.976], [0.318, 3.52, 15.109], [8.211, 3.371, 22.592], [5.811, 1.612, 20.583], [5.374, 6.799, 17.221], [0.56, 1.611, 20.581], [5.396, 3.43, 16.998], [9.244, -0.123, 18.929], [7.063, 1.618, 22.167], [7.767, 8.607, 18.612], [5.28, -0.061, 17.171], [2.86, 5.102, 18.632], [2.738, 1.782, 18.463], [10.418, 3.205, 17.069], [4.398, 3.371, 21.069], [7.805, 1.65, 18.528], [2.96, 6.87, 22.59], [5.811, 8.618, 20.582], [0.368, 6.425, 12.363], [9.649, -0.129, 21.064], [7.063, 5.12, 22.167], [3.283, 8.62, 20.776], [0.52, 3.372, 22.535], [4.398, 6.872, 21.066], [5.77, -0.129, 22.538], [0.519, -0.13, 22.537], [5.402, 10.098, 15.211], [10.218, -0.116, 17.056], [9.551, 5.148, 17.106], [9.649, 6.871, 21.064], [9.07, 1.641, 16.9], [6.62, 5.199, 16.86], [4.368, 5.123, 14.076], [1.509, 8.65, 13.333], [0.609, 5.42, 14.14], [-0.029, 0.682, 11.272], [3.877, 8.706, 14.897], [9.284, 6.922, 18.997], [1.557, 2.675, 13.427], [2.423, 4.538, 13.75], [7.576, 9.144, 15.02], [6.438, 1.614, 16.939], [4.62, 1.487, 14.34], [4.832, 6.914, 15.085], [0.043, 3.312, 12.076], [1.586, 3.825, 10.166]]}, "run_times": ["melt and quench of 2 cells with the learned potential PET-MAD, 64 runs (160 atoms): 1,886 to 6,805 s each on 4 vCPUs (AMD EPYC, Intel Xeon).", "r²SCAN relaxation, 128 runs (160 atoms): 115 to 591 s each on 16 vCPUs (AMD EPYC, Intel Xeon).", "HSE06 single point, 4 runs (160 atoms): 429 to 851 s each on 16 vCPUs (AMD EPYC, Intel Xeon)."]}